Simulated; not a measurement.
{"material": "amorphous Sb₂₄As₁₀Te₅₈Se₈", "nominal_atomic_percent": {"As": 10.0, "Sb": 24.0, "Se": 8.0, "Te": 58.0}, "how_its_cells_were_made": "A learned potential (a NEP) cooled 6 melts of about 100 atoms (starting temperature 1200 K) at 0.7 K/ps, under 0.3 GPa, and another, PET-MAD, annealed them. VASP, in r²SCAN+rVV10 without spin, then relaxed each glass's atoms and volume at 0 K. The melts were cooled under a load, which was chosen to bring six trial glasses near their measured densities. So fast a quench leaves more disorder than a real glass has, and the composition may really crystallise or unmix.", "remarks": ["Some of these results are doubtful; see the notes after them."], "cell": "Number 1 of 5. One cell's values scatter about the glass's.", "atoms_in_the_cell": {"As": 10, "Sb": 24, "Se": 8, "Te": 58}, "structure": {"method": "A learned potential's quench, last relaxed in r²SCAN+rVV10 by our DFT code.", "cubic_cell_side_angstrom": 15.03, "positions_angstrom": {"As": [[14.93, 5.65, 9.99], [0.21, 0.55, 2.3], [2.74, 7.12, 6.45], [14.92, 8.02, 9.09], [13.94, 0.68, 6.18], [2.46, 0.53, 3.35], [0.29, 7.33, 6.76], [10.07, 2.03, 9.13], [2.18, 13.27, 11.18], [0.64, 1.53, 14.32]], "Sb": [[7.29, 12.02, 6.36], [6.96, 1.07, 3.53], [7.2, 5.57, 2.17], [14.93, 8.33, 14.68], [9.43, 12.9, 2.38], [12.18, 5.59, 5.12], [11.38, 9.74, 2.07], [3.34, 0.63, 11.71], [3.87, 3.79, 4.75], [14.79, 14.26, 10.53], [1.17, 10.86, 8.02], [6.89, 11.54, 10.65], [5.81, 7.29, 13.73], [5.92, 3.09, 13.91], [1.64, 12.81, 13.79], [12.1, 5.18, 1.02], [8.56, 7.91, 5.43], [2.18, 12.74, 4.72], [6.43, 5.31, 7.63], [4.16, 13.76, 8.36], [4.18, 7.47, 2.79], [9.37, 2.69, 6.16], [12.86, 11.31, 13.27], [6.74, 2.25, 10.32]], "Se": [[9.75, 10.92, 0.46], [4.22, 5.56, 1.08], [7.47, 1.44, 12.71], [6.36, 6.35, 5.25], [11.2, 11.67, 3.87], [2.63, 0.27, 14.74], [8.97, 3.77, 10.26], [1.54, 10.33, 5.53]], "Te": [[0.43, 10.3, 12.45], [1.14, 3.92, 0.5], [3.02, 7.7, 10.8], [12.31, 11.95, 7.59], [3.62, 2.62, 2.12], [2.09, 1.79, 5.6], [6.49, 8.5, 1.17], [7.36, 0.14, 0.87], [13.86, 10.79, 0.97], [8.91, 14.64, 4.96], [5.96, 13.32, 12.63], [7.93, 8.95, 12.75], [13.54, 11.65, 10.16], [13.92, 6.92, 2.25], [10.77, 15.02, 11.2], [3.59, 1.47, 8.96], [14.16, 14.02, 4.12], [3.49, 5.03, 7.86], [12.36, 8.51, 8.38], [2.84, 11.55, 2.14], [12.34, 2.26, 4.79], [6.63, 2.57, 6.86], [5.87, 11.38, 14.69], [12.27, 8.42, 5.62], [11.56, 14.61, 1.52], [1.98, 5.84, 4.23], [13.86, 4.52, 13.93], [7.08, 13.9, 8.98], [5.25, 4.39, 11.48], [8.83, 3.18, 3.24], [12.56, 2.71, 9.47], [3.85, 10.39, 8.93], [4.9, 13.78, 5.59], [8.91, 7.25, 10.82], [10.72, 7.23, 14.53], [14.38, 3.02, 2.85], [5.47, 13.2, 1.73], [12.45, 5.27, 10.71], [9.99, 13.26, 13.26], [11.83, 1.94, 12.91], [1.16, 6.19, 12.33], [5.31, 9.91, 6.55], [9.28, 10.3, 8.06], [9.72, 11.62, 10.93], [14.09, 13.98, 13.51], [11.78, 14.6, 7.29], [7.36, 8.35, 8.73], [9.7, 6.8, 3.03], [3.8, 9.25, 12.98], [14.38, 4.87, 6.85], [1.0, 2.21, 11.76], [10.38, 1.77, 0.27], [8.08, 4.86, 14.59], [12.65, 8.15, 12.78], [10.05, 5.36, 7.03], [7.33, 10.15, 4.01], [1.07, 13.71, 7.73], [1.8, 8.97, 2.21]]}}, "density": {"method": "The volume that VASP's r²SCAN+rVV10 gave after the learned potential's quench.", "known_error": "It was about 4% under the measured density in 32 chalcogenide glasses and films.", "g_per_cm3": 5.72}, "thermal_conductivity": {"method": "Calculated by the harmonic theory of Allen and Feldman, in r²SCAN+rVV10 without spin, by our plane-wave PAW DFT code. That relaxed the cell's atoms again at its volume, to 0.003 eV/Å, and found its force constants by perturbation theory, at 300 eV and Γ. They were interpolated to 4×4×4 wavevectors, with the long-ranged forces of the Born charges. A mode's diffusivity sums its couplings to the others by the heat flux, and we gave that sum's delta function a Gaussian's standard deviation of 0.27 meV, which is four spacings of the lower half of the modes. The modes have Bose–Einstein statistics, and the structure is frozen at every temperature. Anharmonicity, the long free paths of sound waves, any electrons' heat and a film's interfaces are left out.", "known_error": "It usually reads low, and it failed its check on changes. For about 35 chalcogenide glasses and films at room temperature, it gave a median of about 0.75 of the measured value, and 0.6 to 1.15 for eight in ten. Most bulk selenides read about 0.7, as did Ge₂Sb₂Te₅, the best-measured film, while one laboratory's films and two Te-rich glasses mostly read high. It followed the changes among bulk Ge–Ga–Se glasses, but among like tellurides it did worse than assuming none. Other temperatures are unchecked, and many such glasses soften or crystallise below 600 K.", "at_300_k_w_per_m_k": 0.158, "along_x_y_and_z_at_300_k_w_per_m_k": [0.14, 0.174, 0.161], "by_temperature_w_per_m_k": {"100 K": 0.148, "150 K": 0.154, "200 K": 0.156, "250 K": 0.157, "300 K": 0.158, "400 K": 0.159, "500 K": 0.159, "600 K": 0.159}}, "dielectric_response": {"method": "Perturbation theory in r²SCAN+rVV10 by our DFT code, on one shifted k-point, with the ions' part from the harmonic modes at Γ. One soft mode can dominate that part in a cell.", "known_error": "These weren't checked against measurements, and defect levels in a quenched cell's gap can inflate them. In 99 chalcogenide cells the electronic constant was a median 6% above that of a method in VASP, and the static one 9%. In this cell, the program warned that the k-points may be too few for this response.", "electronic_dielectric_constant": 19.6, "static_dielectric_constant": 47.1, "mean_born_charges_e": {"As": 0.71, "Sb": 3.62, "Se": -2.58, "Te": -1.27}}, "notes_on_the_results": {"remarks": ["1 of the 6 melts ended with crystallites or stacked layers, and is left out."]}, "run_times": ["r²SCAN+rVV10 relaxation, perturbation theory with a field and Allen–Feldman sums in our DFT code (100 atoms): 3,167 s on 16 vCPUs (AMD EPYC)."]}